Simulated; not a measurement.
{"formula": "SiSe2", "space_group": "I-42d", "property": "band gap", "method": {"name": "HSE06, without phonons or spin–orbit coupling, but for the values that name the coupling", "program": "dft", "known_error": "In our tests on 150 semiconductors to which it gave 1 to 4 eV, HSE06 missed the measured gap by 0.3 eV on average, and was up to about 1 eV too narrow in ionic ones."}, "notes": ["HSE06's band edges were sought on its k-mesh, at points where the ground state's bands lie at or near their edges, and where its own levels pointed to a narrower gap. So a place that symmetry doesn't fix is usually taken from those bands, and is only rough.", "Coordinates of k are in the reciprocal axes of the conventional cell."], "structure": {"cell": {"a": 5.784, "c": 9.17}, "sites": [["Si", "4a", 0, 0, 0], ["Se", "8d", 0.2334, 0.25, 0.125]], "relaxed_in": "r²SCAN+rVV10", "starting_structure": "a calculated one from the Alexandria database"}, "values": {"band_gap_eV": 3.28, "gap_type": "indirect", "valence_top_at": "Γ", "conduction_bottom_at": "near k = (0.14, 0, 1)", "least_direct_gap_eV": 3.33, "least_direct_gap_at": "Γ", "band_gap_with_spin_orbit_eV": 3.23}, "measured": ["Measured on SiSe2 (phase not stated): band gap 2.4 eV."], "ground_state": {"method": "r²SCAN+rVV10", "program": "dft", "energy_above_hull_meV_per_atom": 0, "band_gap_eV": 2.74, "magnetic_order": "none"}, "notes_on_the_results": {"notes": ["The gap with spin–orbit coupling is HSE06's, less the 0.05 eV that the coupling takes from the gap in r²SCAN on this structure."]}, "run_times": {"this_property": ["HSE06 single point with band energies (6 atoms, 75 k-points, bands at 6 k-points): 26 s on 16 vCPUs (AMD EPYC).", "r²SCAN single point, 2 runs (6 atoms): 6 s (75 k-points) and 8 s (245 k-points) on 4 vCPUs (AMD EPYC).", "r²SCAN single point with band energies, 3 runs (6 atoms, 75 k-points): from 7 s (bands at 17 k-points) to 12 s (bands at 60 k-points) on 4 vCPUs (AMD EPYC), summing to 27 s.", "r²SCAN+SOC single point with band energies (6 atoms, 75 k-points, with a search for the band edges over many further k-points): 21 s on 16 vCPUs (AMD EPYC).", "Together these used 15 vCPU-minutes.", "Of these, the runs added for a study of the band edges with spin–orbit coupling (methods run: r²SCAN, r²SCAN+SOC) used 8.3 vCPU-minutes.", "A calculation may also rest on runs that weren't added for it."]}}